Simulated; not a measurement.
{"material": "amorphous SiO₂/largely crystalline HfO₂ with an oxide layer of 50% Ca and 50% Pb", "family": "dipole layers between amorphous silica and largely crystalline hafnia", "design": {"dopant": "Ca", "codopant": "Pb", "share": 50}, "added_cations_1e14_per_cm2": {"Ca": 3.63, "Pb": 3.63}, "method": "Learned potentials made this structure. NEP89 quenched the two films, and PET-MAD relaxed them, and then, with every mass set to 25 u, melted the middle of the stack at 5000 K, held it at 3200 K for 4.5 ps, cooled it to 1400 K in 9 ps and then to 100 K, and relaxed it. r²SCAN at 500 eV (PAW, Γ point, dipole correction) then relaxed it for up to 12 steps, towards 0.12 eV/Å. Atoms tagged 0 stayed where the potentials put them, and those tagged 2 moved as one body. The undoped stacks' and crystalline oxides' values were calculated beforehand in the DFT code, with the same PAW files. A threshold shift is the vacuum step of a blank, which is the same stack with a layer of HfO₂, less this stack's.", "check_against_measurements": "This method missed its check: for six elements, differences between mean shifts were 0.32 V off, where 0.25 was allowed and predicting no change gives 0.44. That supports a large change's direction, and not its size. The other quantities are unchecked. No measured shift was compared for Ca. No measured shift was compared for Pb.", "limits": "There is no silicon channel, gate metal or fixed charge, and the layer was put at the interface by hand. The potentials have no explicit long-range electrostatics. PET-MAD's energies favour large dipoles more than r²SCAN's do, so it probably exaggerates differences between layers. The slab's free faces can set its gap. The melt's height is fixed by an assumed volume for each oxide, which the added thickness mostly repeats.", "note": "This is one small glass. Its step scatters from glass to glass by 0.6 to 1.2 V, depending on the layer, so only the mean of many is a prediction. A state's shares are as the DFT code divides it among the atoms, and another division would give other shares.", "zero_of_the_shifts": "The blank only adds HfO₂ to HfO₂, which should shift nothing, yet its vacuum step lies 0.26 ± 0.05 V from that of the stack with no layer, for an unknown cause. So the zero of these shifts is unsure by about that much, and those from the blank were mostly more negative than the measured ones.", "threshold_shift_of_all_cells_V": {"mean": -0.841, "standard_error": 0.073, "cells": 128, "mean_from_the_stack_with_no_layer": -0.576}, "r2SCAN": {"vacuum_step_hafnia_less_silica_eV": -1.384, "slab_gap_eV": 3.211, "highest_filled_state_shares": {"O": 0.95, "Si": 0.04, "Hf": 0.0, "Ca": 0.01, "Pb": 0.0}, "lowest_empty_state_shares": {"O": 0.43, "Si": 0.02, "Hf": 0.06, "Ca": 0.02, "Pb": 0.48}, "threshold_shift_V": 0.377, "largest_force_left_eV_per_angstrom": 0.688, "dopants": {"Ca": {"effective_coordination_number": 3.95, "oxygen_bond_angstrom": 2.278, "share_of_its_oxygens_on_Si": 0.82, "share_of_its_oxygens_on_Hf": 0.35}, "Pb": {"effective_coordination_number": 4.15, "oxygen_bond_angstrom": 2.428, "share_of_its_oxygens_on_Si": 0.65, "share_of_its_oxygens_on_Hf": 0.47}}, "Si_O_Si_bridges": 39, "oxygens_on_one_Si": 18, "O_O_bonds": 0}, "structure_from_the_learned_potentials": {"cell_angstrom": [10.5, 10.5, 29.0], "elements": "O Si O Si O O O O O O Si O Si O O O O Si O Si O O O Si O O Si O O O O Si Si Si O O Si O Si O O O O O O O Si Si Si O Si O Si Si O Si O O O O Si O Si Si O O O O O O Si O O Hf O O Hf Hf Hf Hf O Hf O O Hf O Hf Hf Hf Hf O Hf O O O Hf O O Hf Hf O O O O O O O O O O O Hf Hf O O O O O Hf O Hf Hf O Hf Hf O O O Hf O O O O O O O Hf O O O O O O O O O Ca O Pb Ca O O Ca O O O Pb Ca Pb Pb", "tags": "0111001110100100101001000110011000001110001100011101000001111011111110112112122221121222211112211221122221221212112122212112111222211211111212111111111111111111", "positions_angstrom": [[3.092, 1.121, 7.573], [10.311, 7.885, 11.73], [4.833, 6.002, 10.262], [5.16, 9.085, 12.82], [2.183, 6.984, 5.781], [3.866, 6.94, 7.822], [1.733, 2.265, 9.454], [0.329, 6.759, 10.667], [0.146, 1.075, 11.829], [9.058, 6.115, 8.49], [1.298, 0.074, 11.312], [5.565, 9.463, 7.414], [1.804, 0.98, 8.538], [8.272, 3.889, 12.953], [3.583, 2.873, 5.758], [0.832, 9.074, 6.42], [4.799, 9.247, 14.402], [8.568, 6.41, 6.98], [0.971, 9.037, 11.942], [7.041, 9.083, 7.976], [3.903, 4.361, 8.055], [6.658, 8.655, 12.287], [1.005, 6.893, 8.093], [4.42, 4.039, 6.541], [9.868, 6.897, 6.091], [4.189, 7.87, 12.226], [9.04, 2.428, 16.71], [9.535, 0.22, 5.412], [8.294, 2.97, 8.041], [4.165, 1.558, 14.086], [4.929, 10.496, 12.072], [8.001, 0.454, 5.944], [0.483, 0.132, 6.146], [3.167, 1.306, 5.967], [6.786, 10.088, 5.207], [8.024, 4.979, 6.357], [5.013, 2.494, 15.137], [2.955, 5.616, 12.34], [9.031, 9.921, 16.413], [7.524, 7.674, 7.222], [7.779, 2.079, 5.766], [0.487, 0.898, 7.593], [4.067, 2.545, 11.621], [5.597, 5.667, 12.753], [7.997, 10.326, 7.474], [5.934, 3.531, 6.748], [3.774, 6.914, 6.177], [9.008, 4.399, 8.953], [3.978, 1.246, 12.471], [1.725, 10.285, 9.754], [7.532, 3.424, 6.69], [4.34, 3.9, 15.49], [3.947, 5.738, 8.929], [5.308, 9.598, 5.817], [4.627, 8.132, 5.466], [0.841, 7.464, 6.569], [4.285, 0.281, 5.4], [8.181, 4.179, 10.28], [7.649, 0.405, 11.148], [6.998, 8.856, 9.568], [7.548, 9.358, 11.048], [4.343, 5.45, 5.713], [0.892, 5.968, 9.378], [4.362, 6.239, 11.877], [0.136, 4.487, 9.266], [9.011, 3.273, 15.348], [2.472, 0.507, 12.432], [2.45, 5.575, 9.657], [8.972, 8.549, 11.176], [1.712, 0.873, 5.335], [7.745, 3.859, 14.461], [2.223, 0.844, 16.082], [3.862, 3.024, 21.787], [6.746, 8.186, 18.373], [5.148, 1.101, 19.646], [9.062, 8.27, 23.741], [1.355, 8.163, 17.659], [10.359, 3.019, 23.369], [2.448, 8.271, 22.269], [5.111, 3.019, 23.371], [6.583, 10.019, 21.979], [6.297, 1.159, 18.07], [5.598, 3.132, 18.247], [9.111, 6.518, 21.784], [9.255, 10.037, 19.644], [9.062, 1.272, 23.741], [10.359, 6.518, 23.369], [10.36, 10.018, 23.37], [7.696, 1.269, 22.266], [1.594, 1.252, 18.113], [2.75, 8.246, 20.203], [3.988, 3.072, 19.676], [5.261, 8.249, 19.793], [9.111, 10.018, 21.784], [3.813, 8.272, 23.745], [6.61, 4.837, 18.609], [2.594, 9.94, 18.155], [3.813, 4.776, 23.745], [2.447, 4.772, 22.27], [3.931, 6.523, 19.656], [8.008, 6.456, 18.217], [1.003, 4.769, 23.792], [3.813, 1.272, 23.744], [9.063, 4.771, 23.742], [1.334, 6.521, 21.98], [7.925, 8.715, 16.547], [9.113, 3.02, 21.783], [6.256, 8.268, 23.789], [0.015, 1.255, 19.567], [6.584, 3.019, 21.981], [7.568, 10.106, 18.587], [5.11, 10.018, 23.37], [3.811, 10.078, 16.07], [0.061, 2.365, 17.19], [6.255, 1.269, 23.792], [10.161, 7.144, 13.165], [1.334, 3.02, 21.982], [1.334, 10.021, 21.981], [7.697, 4.769, 22.266], [8.029, 1.412, 20.147], [2.446, 1.271, 22.27], [9.383, 6.492, 19.682], [8.008, 8.204, 20.111], [7.696, 8.27, 22.266], [3.965, 9.868, 19.686], [2.697, 2.887, 18.132], [7.394, 5.34, 15.064], [3.862, 10.02, 21.786], [5.11, 6.518, 23.37], [6.583, 6.519, 21.979], [3.862, 6.522, 21.785], [10.388, 4.743, 19.222], [5.181, 9.743, 17.673], [1.005, 8.27, 23.793], [8.163, 3.093, 17.934], [2.683, 1.242, 20.094], [9.353, 2.954, 19.734], [5.241, 4.874, 20.012], [9.809, 9.747, 15.028], [1.005, 1.269, 23.793], [2.776, 4.756, 20.147], [6.255, 4.768, 23.791], [2.513, 8.562, 15.948], [10.494, 8.134, 19.374], [6.535, 2.791, 14.62], [5.166, 1.367, 16.338], [9.025, 7.196, 15.218], [5.479, 6.444, 17.974], [1.394, 4.781, 17.379], [0.84, 0.649, 14.249], [7.974, 4.668, 20.15], [10.176, 9.946, 17.634], [2.323, 3.595, 10.96], [8.313, 0.963, 16.498], [2.562, 6.642, 18.137], [0.238, 6.975, 16.593], [7.722, 5.788, 11.836], [8.709, 2.18, 11.38], [5.15, 5.906, 15.113], [2.003, 7.274, 13.838]]}, "structure_after_r2SCAN": {"cell_angstrom": [10.5, 10.5, 29.0], "elements": "O Si O Si O O O O O O Si O Si O O O O Si O Si O O O Si O O Si O O O O Si Si Si O O Si O Si O O O O O O O Si Si Si O Si O Si Si O Si O O O O Si O Si Si O O O O O O Si O O Hf O O Hf Hf Hf Hf O Hf O O Hf O Hf Hf Hf Hf O Hf O O O Hf O O Hf Hf O O O O O O O O O O O Hf Hf O O O O O Hf O Hf Hf O Hf Hf O O O Hf O O O O O O O Hf O O O O O O O O O Ca O Pb Ca O O Ca O O O Pb Ca Pb Pb", "tags": "0111001110100100101001000110011000001110001100011101000001111011111110112112122221121222211112211221122221221212112122212112111222211211111212111111111111111111", "positions_angstrom": [[3.092, 1.121, 7.573], [10.574, 7.606, 11.592], [4.985, 5.657, 10.152], [5.685, 8.598, 12.471], [2.183, 6.984, 5.781], [3.866, 6.94, 7.822], [1.634, 2.19, 9.554], [0.31, 6.298, 10.627], [0.563, 0.622, 11.886], [9.058, 6.115, 8.49], [1.64, -0.331, 11.19], [5.565, 9.463, 7.414], [1.804, 0.98, 8.538], [8.916, 3.762, 12.912], [3.583, 2.873, 5.758], [0.832, 9.074, 6.42], [5.575, 8.791, 14.053], [8.568, 6.41, 6.98], [1.402, 8.564, 11.61], [7.041, 9.083, 7.976], [3.903, 4.361, 8.055], [7.207, 8.285, 12.043], [1.005, 6.893, 8.093], [4.42, 4.039, 6.541], [9.868, 6.897, 6.091], [4.66, 7.38, 12.1], [10.02, 1.606, 16.21], [9.535, 0.22, 5.412], [8.294, 2.97, 8.041], [4.79, 1.138, 13.557], [5.324, 9.909, 11.63], [8.001, 0.454, 5.944], [0.483, 0.132, 6.146], [3.167, 1.306, 5.967], [6.786, 10.088, 5.207], [8.024, 4.979, 6.357], [5.7, 1.801, 14.719], [3.394, 5.082, 12.313], [10.089, 9.153, 15.938], [7.524, 7.674, 7.222], [7.779, 2.079, 5.766], [0.487, 0.898, 7.593], [4.538, 1.939, 11.023], [6.041, 5.145, 12.591], [7.997, 10.326, 7.474], [5.934, 3.531, 6.748], [3.774, 6.914, 6.177], [9.13, 4.331, 8.826], [4.471, 0.729, 11.996], [1.892, 10.168, 9.575], [7.532, 3.424, 6.69], [5.01, 3.146, 15.274], [3.947, 5.738, 8.929], [5.308, 9.598, 5.817], [4.627, 8.132, 5.466], [0.841, 7.464, 6.569], [4.285, 0.281, 5.4], [8.651, 4.001, 10.294], [8.113, 0.262, 11.19], [7.168, 8.857, 9.537], [7.986, 9.23, 10.918], [4.343, 5.45, 5.713], [0.945, 5.799, 9.238], [4.758, 5.76, 11.828], [0.273, 4.385, 8.728], [9.78, 2.411, 14.845], [2.949, 0.058, 12.148], [2.502, 5.553, 9.667], [9.42, 8.441, 10.866], [1.712, 0.873, 5.335], [8.403, 3.193, 14.31], [3.184, 0.058, 15.671], [4.99, 2.173, 21.272], [7.809, 7.368, 17.918], [6.202, 0.291, 19.106], [10.191, 7.42, 23.226], [2.482, 7.238, 17.33], [11.487, 2.168, 22.855], [3.576, 7.421, 21.754], [6.239, 2.169, 22.856], [7.711, 9.169, 21.464], [7.25, 0.275, 17.442], [6.73, 2.258, 17.644], [10.24, 5.668, 21.269], [10.224, 9.304, 19.142], [10.19, 0.422, 23.226], [11.487, 5.668, 22.854], [11.489, 9.168, 22.855], [8.824, 0.419, 21.751], [2.604, 0.436, 17.64], [3.827, 7.368, 19.633], [5.116, 2.239, 19.146], [6.349, 7.422, 19.323], [10.239, 9.168, 21.269], [4.942, 7.422, 23.23], [7.744, 3.995, 17.9], [3.565, 9.109, 17.723], [4.941, 3.926, 23.23], [3.575, 3.922, 21.755], [5.058, 5.638, 19.138], [9.128, 5.668, 17.639], [2.132, 3.919, 23.277], [4.941, 0.422, 23.229], [10.191, 3.92, 23.227], [2.462, 5.671, 21.466], [8.981, 7.952, 16.044], [10.241, 2.169, 21.268], [7.384, 7.418, 23.274], [1.06, 0.532, 19.002], [7.713, 2.168, 21.466], [8.502, 9.282, 18.161], [6.239, 9.168, 22.856], [4.694, 9.279, 15.732], [1.096, 1.451, 16.418], [7.383, 0.419, 23.277], [10.332, 6.917, 13.04], [2.462, 2.169, 21.467], [2.462, 9.171, 21.466], [8.826, 3.919, 21.751], [9.156, 0.569, 19.657], [3.574, 0.42, 21.755], [10.467, 5.643, 19.168], [9.111, 7.362, 19.59], [8.824, 7.42, 21.751], [5.032, 9.044, 19.191], [3.705, 2.085, 17.688], [7.984, 4.335, 15.445], [4.99, 9.17, 21.271], [6.238, 5.668, 22.855], [7.711, 5.668, 21.464], [4.991, 5.672, 21.27], [11.507, 3.915, 18.7], [6.174, 8.92, 17.207], [2.133, 7.419, 23.278], [9.336, 2.392, 17.456], [3.762, 0.384, 19.598], [10.435, 2.213, 19.25], [6.365, 3.994, 19.353], [10.972, 9.252, 14.641], [2.133, 0.418, 23.279], [3.91, 3.913, 19.672], [7.383, 3.918, 23.277], [3.58, 7.629, 15.602], [11.611, 7.223, 18.912], [7.209, 2.116, 14.17], [5.964, 0.576, 15.813], [9.774, 6.059, 15.172], [6.548, 5.662, 17.462], [2.516, 3.869, 16.754], [1.62, 0.538, 14.056], [9.041, 3.873, 19.598], [11.131, 9.129, 17.239], [3.044, 3.372, 10.582], [9.238, 0.157, 16.131], [3.682, 5.66, 17.602], [1.293, 6.222, 16.107], [8.176, 5.591, 11.766], [9.388, 1.953, 11.211], [5.673, 5.22, 15.001], [2.292, 7.005, 13.699]]}, "run_times": ["melt and quench of 2 cells with the learned potential PET-MAD, 64 runs (160 atoms): 2,418 to 5,605 s each on 4 vCPUs (AMD EPYC, Intel Xeon).", "r²SCAN relaxation, 128 runs (160 atoms): 101 to 1,026 s each on 16 vCPUs (AMD EPYC, Intel Xeon).", "HSE06 single point, 4 runs (160 atoms): 413 to 654 s each on 16 vCPUs (AMD EPYC)."]}